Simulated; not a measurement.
{"formula": "Li2UPd5", "space_group": "I4/mmm", "property": "electric field gradients and quadrupole couplings", "method": {"name": "r²SCAN", "program": "our DFT code", "known_error": "In our tests on 74 crystals, none a known magnet or with a U, 83 quadrupole couplings lay typically 10% from the measured ones, but small ones can be far off, and in four salts with nearly degenerate d orbitals Fe's Mössbauer splittings were mostly 1.6 to 3 times too large."}, "notes": ["The gradients are for atoms at rest. Vzz is the tensor's principal value of largest size. A coupling is the size of eQVzz/h, for the isotope's tabulated quadrupole moment Q (Stone, IAEA, INDC(NDS)-0833, 2021). A site's number counts its element's sites in the structure's order.", "Spin–orbit coupling is left out, which can move the gradients at and beside U. In our tests it moved some heavy elements' by next to nothing, and Bi's in Bi₂Se₃ by over half.", "The gradients are those of the magnetic state, whose order, uneven filling of the orbitals or slight distortion can give a site a gradient or an asymmetry that the structure's symmetry forbids. Where it makes a site's atoms differ, the largest is given. An NQR line leaves out the hyperfine field of that order, which would split it.", "The remaining notes are on the crystal's structure and ground state.", "A partly filled 5f shell has several states in r²SCAN, and a calculation can end in one that is up to 0.1 eV per atom above the lowest, with another gap and another ranking of the magnetic orders. In our tests, r²SCAN's volumes for metals with moments on uranium ran from 4% too small to 7% too large.", "DFT can miss strong correlation in the 5f bands of uranium, so the real states at the Fermi level may be quite different.", "r²SCAN can give a metal moments that are too large, or that the real one lacks, and can choose the wrong order."], "caution": "Some of these results are doubtful; see the notes after them.", "structure": {"cell": {"a": 4.183, "c": 14.007}, "sites": [["Li", "4e", 0, 0, 0.2505], ["U", "2a", 0, 0, 0], ["Pd", "2b", 0, 0, 0.5], ["Pd", "8g", 0, 0.5, 0.1398]], "relaxed_in": "r²SCAN", "starting_structure": "a guess, made by putting other elements into another crystal's structure, and relaxing or resizing it with learned potentials"}, "values": {"sites": {"Li": {"Vzz_1e21_V_per_m2": -0.03}, "U": {"Vzz_1e21_V_per_m2": null}, "Pd1": {"Vzz_1e21_V_per_m2": -12.4, "asymmetry": 0.18, "isotope": "105Pd", "quadrupole_coupling_size_MHz": 198, "highest_NQR_line_MHz": 59.0}, "Pd2": {"Vzz_1e21_V_per_m2": -9.65, "asymmetry": 0.02, "isotope": "105Pd", "quadrupole_coupling_size_MHz": 154, "highest_NQR_line_MHz": 46.2}}}, "ground_state": {"method": "r²SCAN", "program": "our DFT code", "energy_above_hull_meV_per_atom": 0, "magnetic_order": "antiferromagnetic"}, "notes_on_the_results": {"notes": ["In 10²¹ V/m², Vzz comes out as +10.2 (asymmetry 0.55) at U. That isn't given as a value, since the f shell may be partly filled, and this calculation can't be relied on for which of its orbitals are filled.", "The gradient at Pd1 and Pd2 is what is left of large parts that cancel. In our repeats of gradients over 0.3 × 10²¹ V/m² that passed our other checks, our DFT code's and VASP's sizes differed by over a quarter at 3 of 36 sites of Pd and 12 of 55 of Pt.", "At Pd1 and Pd2, a coarser mesh of k-points may change the gradient by up to a quarter, or by 0.04 × 10²¹ V/m² where it is small.", "At Li the asymmetry comes out as 0.05, with Vzz along c, and 7Li's coupling and highest NQR line as 0.027 and 0.013 MHz. Only Vzz is given as a value, and it shows only that the gradient is near zero, since in a metal so small a one may be mostly the k-mesh's noise.", "The remaining notes are on the crystal's structure and ground state.", "The ground state's moments on uranium are the spins alone, without the orbital moments that spin–orbit coupling brings. The real moments on uranium, and their order, may be quite different, and in many such metals they vanish.", "Spin–orbit coupling takes the ground state's density of states at the Fermi level from 0.38 to 0.47 per eV per atom."]}, "run_times": {"this_property": ["Our DFT code, r²SCAN single point with electric field gradients, 2 runs (16 atoms, spin-polarised): 2.0 min (972 k-points) and 2.8 min (400 k-points) on 16 vCPUs."]}}